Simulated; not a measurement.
{"formula": "GeWF6", "space_group": "R-3", "property": "electronic permittivity and Born charges", "method": {"name": "HSE06 perturbation theory, with the ions held, on the structure from r²SCAN+U (U = 3 eV on W), in its magnetic order", "program": "dft", "known_error": "In our tests of HSE06 on 15 magnetic insulators, beside four in which it gave no value or didn't finish, the electronic permittivity was typically 6% from the measured one, and no crystal's mean error was much over 10%, except in two compounds of Eu, whose values were 20 and 51% too high, but no tested crystal had a moment on a 4d or 5d metal."}, "notes": ["The indices and the reflectance, at normal incidence, hold well below the gap and above the vibrations, and the polarisability is by Clausius and Mossotti's relation. A single permittivity is a mean over directions, and the single index and the reflectance follow from the mean electronic permittivity. The principal indices are listed lowest first, and the birefringence is their spread.", "Tensors have x along a and y in the plane of a and b, and a Born tensor is that of the atom at its site's listed position, with a row for each direction of the field.", "The structure's stability wasn't tested in HSE06.", "The values leave out spin–orbit coupling.", "The remaining notes are on the crystal's structure and ground state.", "The gap in r²SCAN+U may be too narrow, but a U on Mo or W can also open a gap in a crystal that is really a metal.", "The magnetic orders were compared without spin–orbit coupling, which is strong on W, and can change which is lowest.", "r²SCAN+U can choose the wrong magnetic order, or give one to a crystal that really has none."], "caution": "The crystal's structure or ground state is in some doubt; see the notes after the results.", "structure": {"cell": {"a": 5.228, "c": 15.26}, "sites": [["Ge", "3a", 0, 0, 0], ["W", "3b", 0, 0, 0.5], ["F", "18f", 0.0262, 0.37, 0.2451]], "relaxed_in": "r²SCAN+U (U = 3 eV on W)", "starting_structure": "a calculated one from the Alexandria database"}, "values": {"electronic_permittivity": 2.78, "refractive_index": 1.67, "principal_refractive_indices": [1.648, 1.648, 1.704], "birefringence": 0.057, "reflectance_below_the_gap": 0.063, "electronic_polarisability_Å3_per_formula_unit": 10.7, "electronic_permittivity_tensor": [[2.71, 0, 0], [0, 2.71, 0], [0, 0, 2.9]], "born_charges_e": [{"site": "Ge", "mean": 3.53, "tensor": [[3.31, -0.43, 0], [0.43, 3.31, 0], [0, 0, 3.97]]}, {"site": "W", "mean": 4.68, "tensor": [[4.42, 0.71, 0], [-0.71, 4.42, 0], [0, 0, 5.2]]}, {"site": "F", "mean": -1.37, "tensor": [[-1.54, -0.7, 1.08], [-0.61, -1.03, 0.68], [1.0, 0.67, -1.53]]}]}, "ground_state": {"method": "r²SCAN+U", "program": "dft", "energy_above_hull_meV_per_atom": 64, "magnetic_order": "antiferromagnetic", "kind_of_order_is_decided_in_this_method": false}, "notes_on_the_results": {"notes": ["The remaining notes are on the crystal's structure and ground state.", "The magnetic order is undecided, since the lowest states are too close to rank with confidence.", "The gap depends on the order: in r²SCAN+U and on the same k-points, another state, with a net moment of 2.0 μB per formula unit, has a gap that is 0.28 eV narrower."]}, "run_times": {"this_property": ["HSE06 single point (16 atoms, 25 k-points, spin-polarised): 84 s on 16 vCPUs (Intel Xeon).", "HSE06 DFPT permittivity and Born charges with their ground state (16 atoms, 25 k-points, spin-polarised): 17 min on 32 vCPUs (Intel Xeon).", "Together these used 9.6 vCPU-hours."]}}